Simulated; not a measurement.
{"formula": "K3ErSi3O8(OH)2", "space_group": "Pnma", "property": "point defect", "of": {"defect": "interstitial Si"}, "method": {"name": "HSE06 supercell at one k-point, with the atoms held where r²SCAN left them after a search in PBEsol, and corrected for its size", "program": "VASP 6.6.1, with our DFT code for the band gap and the permittivities, and pydefect 0.10.1 for the correction"}, "notes": ["Charges from +4 to 0 were calculated, in a supercell of 152 atoms whose images lie 11.7 Å apart. There, at one mean-value k-point, away from Γ, VASP relaxed 19 defect structures with PBEsol, and then, with r²SCAN, the best at each charge that the defect held. A relaxation stops, often at its first step in the second functional, once it is predicted to gain under 4 meV more in the first or 8 meV in the second, and that gain is counted. One that runs out of steps may have up to 50 meV left. The size correction (after Kumagai and Oba) uses a static permittivity of 6.5 to 12.2 by axis.", "Each charge's spin was chosen at a k-point that splits degenerate levels, and in PBEsol unless another came close there, so a higher one may be the true one. Only its likeliest places were calculated, so a lower one may have been missed. Only the nearest neighbours are listed, so longer bonds may be left out.", "The remaining notes are on the crystal's structure and ground state.", "Er is calculated as trivalent, with its 4f electrons held in the core, so their moment and levels are left out. Its PAW file is pslibrary's, regenerated with an added f projector that was set by agreement with VASP.", "The gap in r²SCAN is usually too narrow, but the 4f levels that are left out, above all Pr's and Tb's, can really lie inside a wide gap, and make the real one narrower still."], "caution": "Some of these results are doubtful; see the notes after them.", "structure": {"cell": {"a": 13.141, "b": 13.466, "c": 5.846}, "sites": [["K", "4c", 0.1273, 0.25, 0.0815], ["K", "8d", 0.1379, 0.0151, 0.4135], ["Er", "4c", 0.4596, 0.25, 0.9135], ["H", "8d", 0.0713, 0.0619, 0.8859], ["Si", "4c", 0.2474, 0.25, 0.5853], ["Si", "8d", 0.0986, 0.6035, 0.9126], ["O", "4c", 0.1261, 0.25, 0.5756], ["O", "4c", 0.2962, 0.25, 0.8351], ["O", "8d", 0.0313, 0.6307, 0.1354], ["O", "8d", 0.0429, 0.6305, 0.6765], ["O", "8d", 0.1305, 0.0166, 0.9133], ["O", "8d", 0.2128, 0.6532, 0.9336]], "relaxed_in": "r²SCAN", "starting_structure": "a calculated one from the Materials Project"}, "values": {"host_band_gap_eV": 6.53, "stable_charges": [4, 2, 1, 0], "further_charges_may_be_stable": true, "transition_levels": [{"charges": "+4/+2", "above_valence_band_eV": 2.43, "below_conduction_band_eV": 4.1}, {"charges": "+2/+1", "above_valence_band_eV": 3.66, "below_conduction_band_eV": 2.88}, {"charges": "+1/0", "above_valence_band_eV": 5.11, "below_conduction_band_eV": 1.43}]}, "ground_state": {"method": "r²SCAN", "program": "our DFT code", "energy_above_hull_meV_per_atom": 0, "magnetic_order_without_4f_moments": "none"}, "notes_on_the_results": {"notes": ["VASP then ran HSE06 on five of the defect's structures and on the perfect cell, with the atoms held. Those are the states that were stable in r²SCAN or might become so, and the hybrid hasn't tested any other charge. The valence-band top is the perfect cell's highest level, moved by r²SCAN's step from its k-point to the true top, and the gap of 6.5 eV is HSE06's by our DFT code. The 4f electrons of Er are held in the core, so any band edge, level or trapping that they would bring is left out.", "As the Fermi level rises through the gap, the defect's charge goes from +4 to +2, then +1, then 0. (+4/+2) lies 2.43 eV above the valence-band top and 4.10 eV below the conduction-band bottom. It takes more than one electron at once (negative U), and there the charge +3 lies 0.18 eV higher. (+2/+1) lies 3.66 eV above the valence-band top and 2.88 eV below the conduction-band bottom. (+1/0) lies 5.11 eV above the valence-band top and 1.43 eV below the conduction-band bottom. No negative state was found to be stable in the gap.", "Counting from the valence-band top, the study from r²SCAN's energies, in the same gap, has (+4/+2) at 2.40 eV; (+2/+1) at 3.60 eV; (+1/0) at 5.06 eV.", "At a charge of +2, it has 2 O at 1.68 Å, and one O atom has moved 0.8 Å towards it. At a charge of +1, with one unpaired electron and 54% of the atoms' spin on one Si, it has 2 O at 1.79 to 1.83 Å, and one O atom has moved 0.8 Å towards it. At a charge of 0, it has 1 O at 1.66 Å, and 2 O atoms have moved 0.7 to 0.8 Å off their sites. At a charge of +4, it has 4 O at 1.62 to 1.73 Å, and 2 O atoms have moved 0.9 to 1.1 Å towards it.", "No run was made at a negative charge, since the search stops where PBEsol shows no level of the defect's own for more electrons, so such a state isn't ruled out.", "HSE06 often makes so wide a gap too narrow, by a few tenths of an eV or, in the widest, by over 2 eV, so levels may lie further from one edge or both than is given, and one just inside the true gap may be missed."], "on_the_method": {"known_error": "This sort of defect wasn't checked systematically, but donors' levels deeper than 0.1 eV were 0.3 eV from measured ones on average, and anion vacancies' 0.5 eV."}}, "run_times": {"this_property": ["Our DFT code, r²SCAN single point (76 atoms, 8 k-points): 34 s on 4 vCPUs (AMD EPYC).", "Our DFT code, HSE06 single point (76 atoms, 6 k-points): 3.7 min on 32 vCPUs (AMD EPYC).", "Our DFT code, r²SCAN single point with band energies (76 atoms, 45 k-points, bands at 4 k-points): 25 s on 16 vCPUs (AMD EPYC).", "Our DFT code, r²SCAN DFPT Γ-point phonons, permittivity and Born charges with their ground state (76 atoms, 8 k-points): 67 min on 16 vCPUs (AMD EPYC).", "pydefect, finite-size charge corrections, 23 runs: 2 to 4 s each on 4 vCPUs, summing to 71 s.", "Its runs, timed or not, include those on the perfect crystal, and the semilocal search for the defect's structures."]}}